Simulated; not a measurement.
{"material": "amorphous Si₆₃N₂₆H₁₁ at 2.630 g/cm³", "family": "covalent amorphous films", "design": {"base": "Si", "second": "N", "second_percent": 26, "third": "H", "third_percent": 11, "fourth": null, "fourth_percent": 0, "packing": 104}, "nominal_atomic_percent": {"H": 11.0, "N": 26.0, "Si": 63.0}, "method": "One cell of this glass, which learned potentials quenched from the melt and DFT then relaxed. One cell's values scatter about the glass's. Springs hindered gas molecules from forming while it was hot, and where there is Si they also hinder any O from bonding to C or H. The density is an input. So fast a quench leaves far more dangling bonds than a real film has, and the composition may really crystallise or unmix. VASP then calculated the cells in r²SCAN+rVV10 at one k-point, without spin. A cell counts as relaxed if no force is over 0.15 eV/Å. A learned potential proposes how the ions follow a strain or a field, and directions in which it slides are pinned. That can leave one cell's modulus a fifth too high. The moduli are Voigt's averages, an upper bound. Neighbours are counted within 0.4 Å of the sum of their covalent radii but not across four-membered rings, and their means are over the atoms other than hydrogen. The mean bond length averages each kind of bond's median, and leaves out bonds to hydrogen. The formation energy is from the elements' crystals and molecules, whose runs had their own cutoff and k-meshes, with no correction. The electrons' responses are plain r²SCAN's. The spectrum is of independent electrons on a finer mesh, with the empty bands raised by HSE06's shift. The index is at 633 nm, from ε∞ in a finite field, with that spectrum's dispersion. A defect's absorption can pull a cell's index below √ε∞.", "check_against_measurements": {"summary": "Against measurements on deposited films, at their measured densities, this method's mean error, and its root-mean-square error in a change, were: Young's modulus 15% high and 31% (9 cases, and 4 with no value); index 31% high and 76% (10 cases, and 7 with no value); dielectric constant κ 4% low and 23% (13 cases, and 1 with no value). Over amorphous materials of all sorts, they were 1% high and 2% for 50 bond lengths, and 1% high and 13% for 53 coordination numbers. The index did no better than predicting no change. No formation energy or thermal conductivity was compared.", "properties": {"Young's modulus": {"bar": "missed, with an error in a change of 31%, against a bar of 22% and 143% for predicting no change", "least_change_taken_as_resolved": "37%"}, "dielectric constant κ": {"bar": "missed, with an error in a change of 23%, against a bar of 15% and 40% for predicting no change", "least_change_taken_as_resolved": "27%"}, "mean bond length": {"bar": "missed, with an error in a change of 2.7% among films, against a bar of 2% and 22% for predicting no change", "least_change_taken_as_resolved": "4%"}, "mean coordination number": {"bar": "missed, with an error in a change of 13% (15% among films), against a bar of 10% and 69% for predicting no change", "least_change_taken_as_resolved": "17%"}}, "failed": {"refractive index": "an error in a change of 76%, against a bar of 3.5% and 18% for predicting no change"}}, "atoms_in_the_cell": {"H": 12, "N": 28, "Si": 68}, "density_g_per_cm3": 2.63, "youngs_modulus_gpa": 156.551, "mean_coordination": 3.729, "mean_bond_length_angstrom": 2.043, "formation_energy_ev_per_atom": -0.335, "pressure_gpa": 5.227, "bulk_modulus_gpa": 114.043, "shear_modulus_gpa": 61.576, "failures": [], "structure_from_the_learned_potential": {"cubic_cell_side_angstrom": 11.347, "positions_angstrom": {"H": [[2.38, 2.455, 5.942], [5.834, 10.274, 6.488], [6.615, 8.718, 2.49], [3.395, 1.228, 7.677], [4.872, 8.695, 10.339], [1.828, 1.289, 4.041], [5.184, 10.862, 2.199], [9.6, 5.847, 0.995], [3.763, 0.959, 5.606], [4.208, 9.406, 1.01], [5.722, 4.665, 0.26], [7.523, 5.832, 5.896]], "N": [[5.466, 6.275, 4.592], [5.399, 2.607, 5.517], [10.286, 6.189, 3.474], [7.448, 1.017, 6.869], [6.024, 3.98, 3.178], [3.455, 4.376, 4.013], [3.636, 0.001, 5.3], [6.868, 1.582, 2.271], [9.643, 0.249, 5.277], [10.359, 8.801, 4.876], [2.169, 9.325, 4.523], [6.251, 0.18, 4.453], [4.095, 4.709, 6.637], [4.898, 8.932, 4.533], [0.773, 10.738, 6.292], [4.255, 1.734, 3.108], [2.939, 6.883, 5.335], [3.298, 7.613, 2.604], [10.098, 0.488, 7.945], [7.627, 8.147, 4.726], [8.627, 9.733, 6.87], [9.215, 8.533, 2.368], [0.704, 8.286, 2.668], [0.101, 10.848, 3.473], [8.011, 2.384, 4.507], [2.452, 10.899, 2.18], [7.597, 6.284, 2.684], [8.675, 3.787, 2.141]], "Si": [[5.437, 3.69, 6.893], [0.092, 5.263, 4.488], [1.267, 6.69, 0.078], [3.694, 6.412, 9.16], [1.723, 6.906, 2.265], [7.427, 3.009, 3.03], [3.003, 10.233, 0.685], [5.738, 8.282, 7.457], [2.634, 1.203, 2.808], [10.798, 4.021, 9.235], [6.784, 1.466, 0.571], [1.356, 0.978, 9.836], [4.748, 2.243, 10.976], [4.291, 0.205, 8.312], [1.665, 2.939, 1.604], [8.944, 8.45, 5.782], [5.838, 3.081, 9.111], [9.604, 6.932, 7.415], [9.215, 9.962, 1.339], [9.255, 7.73, 9.721], [7.536, 10.82, 9.629], [7.061, 10.409, 0.437], [3.376, 8.173, 4.243], [8.322, 3.257, 0.441], [5.131, 10.498, 5.205], [11.072, 6.205, 9.804], [6.018, 7.79, 5.249], [7.268, 5.055, 7.139], [1.158, 2.589, 6.78], [7.801, 9.05, 8.221], [10.907, 10.454, 5.04], [2.307, 8.33, 8.99], [9.087, 5.487, 2.328], [9.611, 1.713, 4.347], [6.002, 6.387, 8.67], [5.61, 0.681, 2.955], [9.522, 4.534, 7.356], [3.384, 5.803, 11.302], [6.889, 4.617, 10.671], [5.733, 8.428, 0.193], [7.254, 6.903, 10.552], [2.697, 4.945, 7.644], [7.744, 7.973, 3.022], [9.679, 0.271, 9.617], [1.414, 9.845, 3.096], [2.401, 10.288, 5.905], [8.895, 0.07, 6.786], [4.683, 3.165, 3.944], [0.47, 7.462, 7.868], [10.527, 7.949, 3.348], [0.444, 0.532, 7.594], [10.386, 0.424, 2.411], [3.684, 9.449, 7.636], [0.18, 1.5, 0.633], [2.931, 3.601, 11.167], [6.79, 1.545, 5.379], [10.677, 3.434, 5.608], [6.025, 5.686, 3.048], [3.51, 0.412, 10.431], [1.368, 8.966, 10.974], [1.672, 3.293, 9.049], [4.58, 6.903, 1.627], [6.489, 1.013, 8.332], [1.91, 4.678, 3.164], [4.0, 5.568, 5.168], [10.471, 9.652, 10.702], [9.979, 2.375, 10.595], [1.456, 6.312, 6.128]]}}, "structure_relaxed_by_dft": {"cubic_cell_side_angstrom": 11.347, "positions_angstrom": {"H": [[2.397, 2.42, 5.905], [5.824, 10.291, 6.504], [6.584, 8.689, 2.462], [3.405, 1.247, 7.725], [4.852, 8.736, 10.322], [1.828, 1.298, 4.046], [5.22, 10.834, 2.189], [9.61, 5.882, 0.979], [3.747, 0.989, 5.59], [4.225, 9.406, 1.074], [5.679, 4.545, 0.375], [7.552, 5.777, 5.842]], "N": [[5.471, 6.285, 4.591], [5.397, 2.611, 5.517], [10.291, 6.182, 3.473], [7.462, 1.036, 6.884], [6.035, 3.983, 3.188], [3.463, 4.384, 3.998], [3.636, 0.02, 5.309], [6.873, 1.586, 2.268], [9.655, 0.237, 5.291], [10.354, 8.791, 4.876], [2.18, 9.334, 4.51], [6.258, 0.193, 4.464], [4.09, 4.72, 6.625], [4.898, 8.94, 4.544], [0.793, 10.726, 6.312], [4.267, 1.733, 3.088], [2.926, 6.885, 5.32], [3.302, 7.598, 2.602], [10.107, 0.474, 7.945], [7.629, 8.156, 4.719], [8.631, 9.729, 6.875], [9.218, 8.533, 2.359], [0.706, 8.289, 2.673], [0.101, 10.848, 3.485], [8.022, 2.388, 4.509], [2.432, 10.927, 2.17], [7.604, 6.282, 2.692], [8.667, 3.793, 2.107]], "Si": [[5.426, 3.702, 6.885], [0.094, 5.236, 4.475], [1.255, 6.719, 0.09], [3.667, 6.439, 9.11], [1.718, 6.905, 2.257], [7.439, 3.013, 3.028], [3.035, 10.222, 0.711], [5.757, 8.27, 7.479], [2.63, 1.223, 2.806], [10.831, 4.034, 9.249], [6.773, 1.457, 0.559], [1.311, 0.945, 9.924], [4.729, 2.236, 10.968], [4.308, 0.206, 8.336], [1.69, 2.96, 1.588], [8.946, 8.432, 5.796], [5.825, 3.098, 9.112], [9.575, 6.874, 7.388], [9.22, 9.975, 1.334], [9.197, 7.708, 9.638], [7.559, 10.877, 9.665], [7.038, 10.392, 0.439], [3.379, 8.174, 4.233], [8.31, 3.265, 0.417], [5.133, 10.513, 5.216], [11.07, 6.215, 9.843], [6.023, 7.801, 5.255], [7.286, 5.028, 7.104], [1.208, 2.56, 6.79], [7.784, 9.124, 8.26], [10.916, 10.433, 5.054], [2.262, 8.372, 8.958], [9.09, 5.497, 2.309], [9.624, 1.704, 4.365], [5.995, 6.344, 8.63], [5.624, 0.672, 2.955], [9.537, 4.491, 7.36], [3.377, 5.84, 11.264], [6.799, 4.596, 10.723], [5.724, 8.397, 0.155], [7.23, 6.85, 10.532], [2.681, 4.966, 7.639], [7.745, 7.978, 3.013], [9.718, 0.298, 9.631], [1.409, 9.851, 3.086], [2.423, 10.277, 5.9], [8.896, 0.064, 6.795], [4.686, 3.165, 3.936], [0.448, 7.417, 7.867], [10.528, 7.951, 3.349], [0.448, 0.513, 7.607], [10.383, 0.426, 2.428], [3.715, 9.456, 7.653], [0.157, 1.534, 0.66], [2.931, 3.627, 11.144], [6.798, 1.555, 5.391], [10.706, 3.411, 5.617], [6.022, 5.687, 3.035], [3.501, 0.396, 10.446], [1.389, 8.994, 10.978], [1.689, 3.281, 9.05], [4.576, 6.9, 1.609], [6.503, 1.046, 8.36], [1.912, 4.681, 3.154], [3.998, 5.58, 5.154], [10.496, 9.675, 10.697], [9.977, 2.405, 10.587], [1.438, 6.309, 6.106]]}}, "run_times": ["melt and quenches on learned NEPs in LAMMPS, and an anneal on PET-MAD-S 1.6, 6 runs (108 atoms): 5,626 to 7,739 s each on 4 vCPUs (AMD EPYC).", "r²SCAN+rVV10 relaxation in VASP, 6 runs (108 atoms): 487 to 1,054 s each on 16 vCPUs (AMD EPYC).", "r²SCAN response to a field in VASP, with no result: 7,398 s on 16 vCPUs (AMD EPYC).", "r²SCAN+rVV10 elastic constants in VASP, 6 runs (108 atoms): 558 to 1,453 s each on 16 vCPUs (AMD EPYC, Intel Xeon).", "HSE06 levels in VASP, 4 runs (108 atoms): 121 to 207 s each on 16 vCPUs (AMD EPYC).", "r²SCAN optical spectrum in VASP, 4 runs (108 atoms): 276 to 658 s each on 16 vCPUs (AMD EPYC).", "r²SCAN response to a field in VASP, 3 runs (108 atoms): 1,496 to 2,728 s each on 16 vCPUs (AMD EPYC).", "r²SCAN response to a field in VASP (again, by damped steps, as the Born charges had missed their sum rule) (108 atoms): 5,696 s on 16 vCPUs (AMD EPYC).", "r²SCAN+rVV10 force constants in VASP, 3 runs (108 atoms): 530 to 591 s each on 16 vCPUs (AMD EPYC)."]}